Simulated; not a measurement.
{"formula": "Ca2YGaTe5", "space_group": "Cmc2_1", "property": "relaxed structure and formation energy", "method": {"name": "r²SCAN+rVV10", "program": "dft"}, "notes": ["A learned potential took the relaxation's first steps, and DFT finished it. No distortion of lower symmetry was looked for, except any that an order of spins or orbitals brings, so the crystal may be unstable against one.", "The values with spin–orbit coupling rest on a further run, with no atom moved. All the others leave it out.", "The hull is built from a list of measured and predicted phases of these elements, in the same method. Most of those were relaxed by a learned potential and then loosely by DFT, which in a few left the potential's cell as it was.", "In our tests the cohesive energies of 22 transition metals missed by 0.4 eV per atom on average, and a compound carries its elements' errors in proportion.", "A label such as Ca1 counts that element's sites, in the structure's order.", "Our list of phases has no other structure of this formula, so none was compared.", "Without spin–orbit coupling, a narrow gap in r²SCAN+rVV10 of a compound of Sb, Te, Hg or Tl can be too wide as well as too narrow.", "With spin–orbit coupling a gap in r²SCAN+rVV10 is usually too narrow, so it needn't be nearer the real one than the gap without."], "values": {"formation_energy_eV_per_atom": -1.379, "energy_above_hull_meV_per_atom": 52, "cohesive_energy_eV_per_atom": 4.08, "band_gap_eV": 1.04, "gap_is_direct": true, "least_direct_gap_eV": 1.04, "density_g_per_cm3": 5.22, "volume_Å3_per_atom": 30.97, "magnetic_order": "none", "formation_energy_with_spin_orbit_eV_per_atom": -1.37, "band_gap_with_spin_orbit_eV": 0.78, "least_direct_gap_with_spin_orbit_eV": 0.78, "dimensions_of_bonding": 3, "is_polar": true, "nearest_neighbours_Å": {"Ga–Te": 2.55, "Y–Te": 3.01, "Ca–Te": 3.19}, "neighbours": {"Ca1": "8 Te at 3.19 to 3.59 Å", "Ca2": "7 Te (6 at 3.24 to 3.28 and 1 at 3.77 Å) [1 more Te at 4.04 Å]", "Y": "6 Te at 3.01 to 3.17 Å [YTe₆ octahedron, angles 87 to 93°]", "Ga": "4 Te (1 at 2.55, 2 at 2.65 and 1 at 2.67 Å) [GaTe₄ tetrahedron, angles 96 to 117°]", "Te1": "2 Ga at 2.65 Å (107° apart), 1 Y at 3.17 Å and 1 Ca at 3.59 Å", "Te2": "2 Y at 3.01 Å and 3 Ca (2 at 3.28 and 1 at 3.41 Å)", "Te3": "1 Ga at 2.67 Å, 2 Y at 3.10 Å and 3 Ca (2 at 3.47 and 1 at 3.77 Å)", "Te4": "1 Y at 3.02 Å and 4 Ca (2 at 3.19 and 2 at 3.24 Å)", "Te5": "1 Ga at 2.55 Å and 4 Ca (2 at 3.27 and 2 at 3.41 Å)"}, "shortest_distances_of_other_pairs_Å": {"Y–Ga": 3.75}, "lowest_mixture_of_other_formulas": [{"formula": "CaTe", "space_group": "Fm-3m", "share_of_atoms": 0.407, "formation_energy_eV_per_atom": -1.927, "structure_is_from": "the Materials Project"}, {"formula": "CaGa6Te10", "space_group": "C2", "share_of_atoms": 0.315, "formation_energy_eV_per_atom": -0.566, "structure_is_from": "the Materials Project"}, {"formula": "Y2Te3", "space_group": "Fddd", "share_of_atoms": 0.278, "formation_energy_eV_per_atom": -1.685, "structure_is_from": "the Materials Project"}], "energy_above_that_mixture_meV_per_atom": 52}, "structure": {"cell": {"a": 4.25, "b": 19.561, "c": 13.412}, "sites": [["Ca", "4a", 0, 0.1188, 0], ["Ca", "4a", 0, 0.1238, 0.3533], ["Y", "4a", 0, 0.2031, 0.6539], ["Ga", "4a", 0, 0.4416, 0.2454], ["Te", "4a", 0, 0.0417, 0.6297], ["Te", "4a", 0, 0.2933, 0.9949], ["Te", "4a", 0, 0.3151, 0.32], ["Te", "4a", 0, 0.3569, 0.6736], ["Te", "4a", 0, 0.4964, 0.9129]], "relaxed_in": "r²SCAN+rVV10", "before_relaxation": {"source": "a calculated one from the Alexandria database", "space_group": "Cmc2_1", "cell": {"a": 4.287, "b": 19.788, "c": 13.466}, "sites": [["Ca", "4a", 0, 0.1192, 0], ["Ca", "4a", 0, 0.1234, 0.3545], ["Y", "4a", 0, 0.204, 0.6538], ["Ga", "4a", 0, 0.4406, 0.2415], ["Te", "4a", 0, 0.0436, 0.6236], ["Te", "4a", 0, 0.2921, 0.9944], ["Te", "4a", 0, 0.3147, 0.32], ["Te", "4a", 0, 0.3571, 0.6737], ["Te", "4a", 0, 0.497, 0.9108]]}}, "notes_on_the_results": {"notes": ["Through its 8 Te, Ca1 shares faces with 2 Ca, edges with 4 Ca, 3 Y and 2 Ga, and corners with 4 Ca, 3 Y and 2 Ga. Through its 7 Te, Ca2 shares faces with 2 Ca, edges with 4 Ca and 3 Y, and corners with 4 Ca, 2 Y and 3 Ga. Through its 6 Te, Y shares edges with 6 Ca, 2 Y and 2 Ga, and corners with 5 Ca. Through its 4 Te, Ga shares edges with 2 Ca and 2 Y, and corners with 5 Ca and 2 Ga (Ga–Te–Ga 107°).", "The formation energy is relative to fcc Ca, hcp Y (ferromagnetic in r²SCAN+rVV10, unlike the real metal; the moments lower that metal by about 40 meV per Y atom), α-Ga and trigonal Te.", "No moments survive from a start with parallel spins.", "The band gap is direct, at Γ."], "on_the_method": {"known_error": "On compounds with a large volume per atom in our tests, it missed measured formation enthalpies by 0.06 eV per atom and volumes by 1.7% on average. Its competing phases and elements may have used any of our builds. Put on one zero, their energies agreed within 0.13 meV per atom in nine of ten, but about one magnetic run in fifty ended in another state."}}, "run_times": {"relaxation_and_ground_state": ["The learned potential PET-MAD, first guess at the structure, which DFT may not use (18 atoms): 15 s on 4 vCPUs (Intel Xeon).", "r²SCAN+rVV10 single point, 2 runs (18 atoms): 19 s (10 k-points) and 51 s (20 k-points, spin-polarised) on 4 vCPUs (AMD EPYC).", "r²SCAN+rVV10 single point (18 atoms, 80 k-points): 17 s on 16 vCPUs (AMD EPYC).", "r²SCAN+rVV10 relaxation (18 atoms, 40 k-points, 6 steps): 32 s on 16 vCPUs (AMD EPYC).", "r²SCAN+rVV10 single point with band energies (18 atoms, 20 k-points, bands at 54 k-points): 35 s on 16 vCPUs (AMD EPYC).", "r²SCAN+rVV10 single point with band energies (18 atoms, 20 k-points, bands at 5 k-points): 31 s on 4 vCPUs (AMD EPYC).", "r²SCAN+rVV10+SOC single point with band energies, 2 runs (18 atoms, 10 k-points): 30 s (with a search for the band edges over many further k-points) and 41 s (bands at 10 k-points) on 16 vCPUs.", "Together these used 49 vCPU-minutes."]}}